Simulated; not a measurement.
{"material": "KTaO₃/SrTiO₃ on SrTiO₃(001)", "family": "junctions of perovskite oxides", "design": {"substrate": "SrTiO3", "face": "001", "first": "KTaO3", "second": "SrTiO3"}, "junction": "KTaO₃/SrTiO₃ on SrTiO₃(001)", "structure": "perovskite", "substrate": "SrTiO₃", "face": "(001)", "method": {"program": "dft", "version": "0.2.0 for most permittivities and relaxations of superlattices", "settings": "PAW at 520 eV. Each layer is relaxed in r²SCAN as a strained bulk crystal. Its band edges are those of a dielectric-dependent hybrid, which is PBE0 with its share of exact exchange set once to the inverse of the layer's electronic permittivity in r²SCAN. r²SCAN adds the shifts from a finer k-mesh and from spin–orbit coupling. The potentials at the atoms of an r²SCAN superlattice line up the two layers, whose middles are held while the interfaces relax, and the barriers are the mean of its two interfaces'."}, "check_against_measurements": {"summary": "The barrier for holes was compared with five measured junctions (Schafranek et al., 2011; Treske et al., 2015; Baniecki et al., 2017; Kim et al., 2019; Hoffmann et al., 2026), which are too few for a verdict. Two of the five are photoemission values that their authors think 0.3 and 0.4 eV too small, and two more junctions were left out since laboratories disagree. Its mean error was 0.58 eV in a value, more than the measured values' mean size of 0.34 eV, and 0.43 eV in a change between two junctions, which beats predicting no change (0.73 eV) only through one of the five. Two barriers calculated as 1.1 eV were measured as 0.16 and 0.30 eV, and one calculated as −0.54 eV as 0.15 eV. HSE06, which hadn't been chosen beforehand, did better on the same five, with 0.37 eV in a value and 0.16 eV in a change. The barrier for electrons did worse than predicting no change, with a mean error of 1.2 eV on six junctions, whose values were derived from valence offsets and gaps, or from tunnelling fits that their authors call underestimates (Kim et al., 2017 and 2019; Cho et al., 2021). Alloys and the gaps are unchecked.", "properties": {"barrier for holes": {"bar": "missed, with too few cases, an error in a change of 0.43 eV, against a bar of 0.35 and 0.73 for predicting no change, and an error in a value of 0.58 eV, against a bar of 0.17", "least_change_taken_as_resolved": "0.75 eV"}}, "failed": {"barrier for electrons": "an error in a change of 0.83 eV, against a bar of 0.13 and 0.27 for predicting no change"}}, "warnings": "An alloy is one small ordered cell, the interfaces are undoped, and the atoms don't vibrate. Whether a layer could be grown, or would relax its strain, separate or take another structure, is untested. Each bulk layer keeps a centre of inversion, so a ferroelectric is calculated unpolarised. The superlattice's free planes can polarise. In five junctions with a titanate, barring their moves in the plane changed the r²SCAN line-up by up to 0.05 eV. Relaxed in the DFT code's r²SCAN, eleven alloys' lattice constants lay from 0.1% below to 0.8% above the interpolated ones, so an alloy's strains can be out by that much. Two B cations in equal amounts are in rock-salt order, whose gap may be far from a random alloy's. The layers share an AO plane at one interface and a BO₂ plane at the other, and the barriers are the mean of the two. Those planes leave no charge even where the cations' valences differ, so any electron gas is left out.", "definitions": "The barrier for electrons is the second layer's conduction edge less the first's, and that for holes is the first's valence edge less the second's. Of the four methods, the last is the result, and the only one that the check against measurements speaks of. The substrate only sets the lattice in the plane. Strain is positive under tension, against a lattice that in an alloy is interpolated linearly between calculated ones.", "barriers_from_the_first_layer_into_the_second_eV": {"r²SCAN": {"electrons": -0.016, "holes": -0.358}, "HSE06": {"electrons": 0.113, "holes": -0.369}, "dielectric-dependent hybrid": {"electrons": -0.014, "holes": -0.528}, "that hybrid with spin–orbit coupling": {"electrons": 0.121, "holes": -0.529}}, "calculated_alignment": "staggered (type II)", "layers": [{"material": "KTaO₃", "is_an_ordered_model_of_an_alloy": false, "strains_along_the_cell_vectors_in_the_plane_percent": [-2.11, -2.11], "principal_strains_in_the_plane_percent": [-2.11, -2.11], "strain_along_the_growth_percent": 0.8, "mean_bonds_A": {"Ta–O": 1.972}, "mean_B_O_B_angles_degrees": {"in the plane": 179.8, "across the plane": 180.0}, "electronic_permittivity_r2scan": 4.86, "share_of_exact_exchange": 0.206, "orbitals_of_the_edges_r2scan": {"valence": {"O 2p": 0.999}, "conduction": {"Ta 5d": 1.0}}, "gap_eV": {"r²SCAN": 2.68, "HSE06": 3.64, "dielectric-dependent hybrid": 3.999, "that hybrid with spin–orbit coupling": 3.854}, "structure_before_relaxing_A": {"symbols": ["O", "O", "O", "O", "O", "O", "O", "O", "O", "O", "O", "O", "Ta", "Ta", "Ta", "Ta", "K", "K", "K", "K"], "cell": [[5.524, 0.0, 0.0], [0.0, 5.524, 0.0], [0.0, 0.0, 8.082705]], "positions": [[1.2429, 1.5191, -0.202078], [4.0049, 1.2429, 0.202078], [1.5191, 4.2811, -0.202078], [4.2811, 4.0049, 0.202078], [0.276186, 0.0, 2.020676], [2.485814, 2.762, 2.020676], [1.2429, 1.5191, 4.24343], [4.0049, 1.2429, 3.839274], [1.5191, 4.2811, 4.24343], [4.2811, 4.0049, 3.839274], [-0.276186, 0.0, 6.062029], [3.038186, 2.762, 6.062029], [0.0, 0.0, 0.0], [2.762, 2.762, 0.0], [0.0, 0.0, 4.041352], [2.762, 2.762, 4.041352], [2.762, 0.0, 2.020676], [0.0, 2.762, 2.020676], [2.762, 0.0, 6.062029], [0.0, 2.762, 6.062029]]}, "structure_after_relaxing_A": {"symbols": ["O", "O", "O", "O", "O", "O", "O", "O", "O", "O", "O", "O", "Ta", "Ta", "Ta", "Ta", "K", "K", "K", "K"], "cell": [[5.524, 0.0, 0.0], [0.0, 5.524, 0.0], [0.0, 0.0, 8.043456]], "positions": [[1.378832, 1.383162, 8.042561], [4.140832, 1.378838, 0.000896], [1.383168, 4.145162, 8.042561], [4.145168, 4.140838, 0.000896], [0.00083, 0.000186, 2.010864], [2.76117, 2.762186, 2.010864], [1.378832, 1.383162, 4.022624], [4.140832, 1.378838, 4.020832], [1.383168, 4.145162, 4.022624], [4.145168, 4.140838, 4.020832], [5.52317, -0.000186, 6.032592], [2.76283, 2.761814, 6.032592], [0.0, 0.0, -0.0], [2.762, 2.762, -0.0], [0.0, 0.0, 4.021728], [2.762, 2.762, 4.021728], [2.761977, -3e-06, 2.010864], [2.3e-05, 2.761997, 2.010864], [2.762023, 3e-06, 6.032592], [-2.3e-05, 2.762003, 6.032592]]}}, {"material": "SrTiO₃", "is_an_ordered_model_of_an_alloy": false, "strains_along_the_cell_vectors_in_the_plane_percent": [0.0, 0.0], "principal_strains_in_the_plane_percent": [0.0, 0.0], "strain_along_the_growth_percent": -0.07, "mean_bonds_A": {"Ti–O": 1.955}, "mean_B_O_B_angles_degrees": {"in the plane": 174.8, "across the plane": 172.7}, "electronic_permittivity_r2scan": 5.65, "share_of_exact_exchange": 0.177, "orbitals_of_the_edges_r2scan": {"valence": {"O 2p": 0.995, "Ti 3d": 0.005}, "conduction": {"Ti 3d": 1.0}}, "gap_eV": {"r²SCAN": 2.306, "HSE06": 3.384, "dielectric-dependent hybrid": 3.457, "that hybrid with spin–orbit coupling": 3.447}, "structure_before_relaxing_A": {"symbols": ["O", "O", "O", "O", "O", "O", "O", "O", "O", "O", "O", "O", "Ti", "Ti", "Ti", "Ti", "Sr", "Sr", "Sr", "Sr"], "cell": [[5.524, 0.0, 0.0], [0.0, 5.524, 0.0], [0.0, 0.0, 7.812]], "positions": [[1.2429, 1.5191, -0.195303], [4.0049, 1.2429, 0.195303], [1.5191, 4.2811, -0.195303], [4.2811, 4.0049, 0.195303], [0.276196, 0.0, 1.953], [2.485804, 2.762, 1.953], [1.2429, 1.5191, 4.101303], [4.0049, 1.2429, 3.710697], [1.5191, 4.2811, 4.101303], [4.2811, 4.0049, 3.710697], [-0.276196, 0.0, 5.859], [3.038196, 2.762, 5.859], [0.0, 0.0, 0.0], [2.762, 2.762, 0.0], [0.0, 0.0, 3.906], [2.762, 2.762, 3.906], [2.762, 0.0, 1.953], [0.0, 2.762, 1.953], [2.762, 0.0, 5.859], [0.0, 2.762, 5.859]]}, "structure_after_relaxing_A": {"symbols": ["O", "O", "O", "O", "O", "O", "O", "O", "O", "O", "O", "O", "Ti", "Ti", "Ti", "Ti", "Sr", "Sr", "Sr", "Sr"], "cell": [[5.524, 0.0, 0.0], [0.0, 5.524, 0.0], [0.0, 0.0, 7.806598]], "positions": [[1.380011, 1.382032, 7.718395], [4.142011, 1.379968, 0.088204], [1.381989, 4.144032, 7.718395], [4.143989, 4.141968, 0.088204], [0.123908, 0.000296, 1.95165], [2.638092, 2.762296, 1.95165], [1.380011, 1.382032, 3.991503], [4.142011, 1.379968, 3.815095], [1.381989, 4.144032, 3.991503], [4.143989, 4.141968, 3.815095], [5.400092, -0.000296, 5.854949], [2.885908, 2.761704, 5.854949], [0.0, -0.0, -0.0], [2.762, 2.762, -0.0], [0.0, -0.0, 3.903299], [2.762, 2.762, 3.903299], [2.764419, -0.000317, 1.95165], [-0.002419, 2.761683, 1.95165], [2.759581, 0.000317, 5.854949], [0.002419, 2.762317, 5.854949]]}}], "superlattice": {"thicknesses_A": {"KTaO₃": 22.1, "SrTiO₃": 25.4}, "atoms_held": [1, 3, 6, 8, 11, 14, 17, 20, 23, 26, 29, 31, 34, 36, 39, 42, 45, 48, 51, 53, 56, 59, 63, 66, 70, 73, 76, 79, 82, 85, 89, 92, 95, 98, 102, 105, 108, 111, 115, 118], "structure_before_relaxing_A": {"symbols": ["O", "O", "O", "O", "O", "O", "O", "O", "O", "O", "O", "O", "O", "O", "O", "O", "O", "O", "O", "O", "O", "O", "O", "O", "O", "O", "O", "O", "O", "O", "O", "O", "O", "Ta", "Ta", "Ta", "Ta", "Ta", "Ta", "Ta", "Ta", "Ta", "Ta", "Ta", "K", "K", "K", "K", "K", "K", "K", "K", "K", "K", "K", "O", "O", "O", "O", "O", "O", "O", "O", "O", "O", "O", "O", "O", "O", "O", "O", "O", "O", "O", "O", "O", "O", "O", "O", "O", "O", "O", "O", "O", "O", "O", "O", "O", "O", "O", "O", "O", "O", "O", "Ti", "Ti", "Ti", "Ti", "Ti", "Ti", "Ti", "Ti", "Ti", "Ti", "Ti", "Ti", "Ti", "Sr", "Sr", "Sr", "Sr", "Sr", "Sr", "Sr", "Sr", "Sr", "Sr", "Sr", "Sr", "Sr"], "cell": [[5.524, 0.0, 0.0], [0.0, 5.524, 0.0], [0.0, 0.0, 47.490948]], "positions": [[1.378832, 1.383162, 47.490052], [1.378832, 1.383162, 8.042561], [1.378832, 1.383162, 16.086017], [4.140832, 1.378838, 8.044352], [4.140832, 1.378838, 16.087808], [1.383168, 4.145162, 47.490052], [1.383168, 4.145162, 8.042561], [1.383168, 4.145162, 16.086017], [4.145168, 4.140838, 8.044352], [4.145168, 4.140838, 16.087808], [0.00083, 0.000186, 2.010864], [0.00083, 0.000186, 10.05432], [0.00083, 0.000186, 18.097776], [2.76117, 2.762186, 2.010864], [2.76117, 2.762186, 10.05432], [2.76117, 2.762186, 18.097776], [1.378832, 1.383162, 4.022624], [1.378832, 1.383162, 12.06608], [1.378832, 1.383162, 20.109536], [4.140832, 1.378838, 4.020832], [4.140832, 1.378838, 12.064288], [4.140832, 1.378838, 20.107744], [1.383168, 4.145162, 4.022624], [1.383168, 4.145162, 12.06608], [1.383168, 4.145162, 20.109536], [4.145168, 4.140838, 4.020832], [4.145168, 4.140838, 12.064288], [4.145168, 4.140838, 20.107744], [5.52317, 5.523814, 6.032592], [5.52317, 5.523814, 14.076048], [2.76283, 2.761814, 6.032592], [2.76283, 2.761814, 14.076048], [2.76283, 2.761814, 22.119504], [0.0, 0.0, -0.0], [0.0, 0.0, 8.043456], [0.0, 0.0, 16.086912], [2.762, 2.762, 8.043456], [2.762, 2.762, 16.086912], [0.0, 0.0, 4.021728], [0.0, 0.0, 12.065184], [0.0, 0.0, 20.10864], [2.762, 2.762, 4.021728], [2.762, 2.762, 12.065184], [2.762, 2.762, 20.10864], [2.761977, 5.523997, 2.010864], [2.761977, 5.523997, 10.05432], [2.761977, 5.523997, 18.097776], [2.3e-05, 2.761997, 2.010864], [2.3e-05, 2.761997, 10.05432], [2.3e-05, 2.761997, 18.097776], [2.762023, 3e-06, 6.032592], [2.762023, 3e-06, 14.076048], [5.523977, 2.762003, 6.032592], [5.523977, 2.762003, 14.076048], [5.523977, 2.762003, 22.119504], [1.380011, 1.382032, 23.98295], [1.380011, 1.382032, 31.789548], [1.380011, 1.382032, 39.596146], [4.142011, 1.379968, 24.159357], [4.142011, 1.379968, 31.965955], [4.142011, 1.379968, 39.772553], [4.142011, 1.379968, 0.088204], [1.381989, 4.144032, 23.98295], [1.381989, 4.144032, 31.789548], [1.381989, 4.144032, 39.596146], [4.143989, 4.141968, 24.159357], [4.143989, 4.141968, 31.965955], [4.143989, 4.141968, 39.772553], [4.143989, 4.141968, 0.088204], [0.123908, 0.000296, 26.022803], [0.123908, 0.000296, 33.829401], [0.123908, 0.000296, 41.635999], [2.638092, 2.762296, 26.022803], [2.638092, 2.762296, 33.829401], [2.638092, 2.762296, 41.635999], [1.380011, 1.382032, 28.062656], [1.380011, 1.382032, 35.869254], [1.380011, 1.382032, 43.675852], [4.142011, 1.379968, 27.886248], [4.142011, 1.379968, 35.692846], [4.142011, 1.379968, 43.499444], [1.381989, 4.144032, 28.062656], [1.381989, 4.144032, 35.869254], [1.381989, 4.144032, 43.675852], [4.143989, 4.141968, 27.886248], [4.143989, 4.141968, 35.692846], [4.143989, 4.141968, 43.499444], [5.400092, 5.523704, 22.119504], [5.400092, 5.523704, 29.926102], [5.400092, 5.523704, 37.7327], [5.400092, 5.523704, 45.539298], [2.885908, 2.761704, 29.926102], [2.885908, 2.761704, 37.7327], [2.885908, 2.761704, 45.539298], [0.0, 0.0, 24.071153], [0.0, 0.0, 31.877751], [0.0, 0.0, 39.684349], [2.762, 2.762, 24.071153], [2.762, 2.762, 31.877751], [2.762, 2.762, 39.684349], [2.762, 2.762, -0.0], [0.0, 0.0, 27.974452], [0.0, 0.0, 35.78105], [0.0, 0.0, 43.587648], [2.762, 2.762, 27.974452], [2.762, 2.762, 35.78105], [2.762, 2.762, 43.587648], [2.764419, 5.523683, 26.022803], [2.764419, 5.523683, 33.829401], [2.764419, 5.523683, 41.635999], [5.521581, 2.761683, 26.022803], [5.521581, 2.761683, 33.829401], [5.521581, 2.761683, 41.635999], [2.759581, 0.000317, 22.119504], [2.759581, 0.000317, 29.926102], [2.759581, 0.000317, 37.7327], [2.759581, 0.000317, 45.539298], [0.002419, 2.762317, 29.926102], [0.002419, 2.762317, 37.7327], [0.002419, 2.762317, 45.539298]]}, "structure_after_relaxing_A": {"symbols": ["O", "O", "O", "O", "O", "O", "O", "O", "O", "O", "O", "O", "O", "O", "O", "O", "O", "O", "O", "O", "O", "O", "O", "O", "O", "O", "O", "O", "O", "O", "O", "O", "O", "Ta", "Ta", "Ta", "Ta", "Ta", "Ta", "Ta", "Ta", "Ta", "Ta", "Ta", "K", "K", "K", "K", "K", "K", "K", "K", "K", "K", "K", "O", "O", "O", "O", "O", "O", "O", "O", "O", "O", "O", "O", "O", "O", "O", "O", "O", "O", "O", "O", "O", "O", "O", "O", "O", "O", "O", "O", "O", "O", "O", "O", "O", "O", "O", "O", "O", "O", "O", "Ti", "Ti", "Ti", "Ti", "Ti", "Ti", "Ti", "Ti", "Ti", "Ti", "Ti", "Ti", "Ti", "Sr", "Sr", "Sr", "Sr", "Sr", "Sr", "Sr", "Sr", "Sr", "Sr", "Sr", "Sr", "Sr"], "cell": [[5.524, 0.0, 0.0], [0.0, 5.524, 0.0], [0.0, 0.0, 47.490948]], "positions": [[1.384738, 1.391057, 47.400354], [1.378832, 1.383162, 8.042561], [1.386594, 1.375244, 16.07998], [4.140832, 1.378838, 8.044352], [4.149043, 1.386233, 16.087425], [1.387292, 4.135203, 47.399866], [1.383168, 4.145162, 8.042561], [1.375582, 4.136702, 16.082887], [4.145168, 4.140838, 8.044352], [4.138271, 4.147551, 16.084867], [0.016223, -0.000429, 2.019937], [0.00083, 0.000186, 10.05432], [0.007554, 2.1e-05, 18.092352], [2.746674, 2.761517, 2.013647], [2.76117, 2.762186, 10.05432], [2.756324, 2.761517, 18.092254], [1.37962, 1.378653, 4.028143], [1.378832, 1.383162, 12.06608], [1.298809, 1.464104, 20.119637], [4.145351, 1.378861, 4.016212], [4.140832, 1.378838, 12.064288], [4.024485, 1.259685, 20.131051], [1.379407, 4.144309, 4.028098], [1.383168, 4.145162, 12.06608], [1.505037, 4.264504, 20.152457], [4.145061, 4.144561, 4.016166], [4.145168, 4.140838, 12.064288], [4.234884, 4.052036, 20.095602], [5.520825, 5.523788, 6.035454], [5.52317, 5.523814, 14.076048], [2.76519, 2.761811, 6.034927], [2.76283, 2.761814, 14.076048], [2.789313, 2.762119, 22.073728], [0.003272, -0.0025, 0.059429], [0.0, 0.0, 8.043456], [0.000396, -0.000618, 16.085061], [2.762, 2.762, 8.043456], [2.761567, 2.761394, 16.084594], [0.001392, -0.000529, 4.052287], [0.0, 0.0, 12.065184], [-0.005261, -0.001189, 20.114001], [2.761593, 2.761452, 3.999925], [2.762, 2.762, 12.065184], [2.760724, 2.762069, 20.113201], [2.764769, 5.522853, 1.992765], [2.761977, 5.523997, 10.05432], [2.761743, 5.522717, 18.076813], [0.000788, 2.760949, 1.992618], [2.3e-05, 2.761997, 10.05432], [-0.000103, 2.759565, 18.083223], [2.76232, -0.000228, 6.033787], [2.762023, 3e-06, 14.076048], [5.524085, 2.761771, 6.03378], [5.523977, 2.762003, 14.076048], [5.512453, 2.762289, 22.192059], [1.442785, 1.350548, 24.072822], [1.380011, 1.382032, 31.789548], [1.367428, 1.389987, 39.601856], [4.16154, 1.365928, 24.142982], [4.142011, 1.379968, 31.965955], [4.132738, 1.37071, 39.76079], [4.129611, 1.387808, -0.034048], [1.426273, 4.155615, 24.076875], [1.381989, 4.144032, 31.789548], [1.386081, 4.154777, 39.601543], [4.145087, 4.172145, 24.139154], [4.143989, 4.141968, 31.965955], [4.151583, 4.13634, 39.760587], [4.131931, 4.133467, -0.03448], [0.092521, -0.000942, 26.031305], [0.123908, 0.000296, 33.829401], [0.09572, 0.001195, 41.63159], [2.712279, 2.761606, 26.034076], [2.638092, 2.762296, 33.829401], [2.66198, 2.764007, 41.627757], [1.395993, 1.388295, 28.049826], [1.380011, 1.382032, 35.869254], [1.381801, 1.37435, 43.63547], [4.158438, 1.372665, 27.917216], [4.142011, 1.379968, 35.692846], [4.147922, 1.388463, 43.522054], [1.414275, 4.152604, 28.050682], [1.381989, 4.144032, 35.869254], [1.367974, 4.140031, 43.636078], [4.177194, 4.131035, 27.917003], [4.143989, 4.141968, 35.692846], [4.133827, 4.154461, 43.522861], [5.50753, 5.522841, 22.075102], [5.4222, 5.523325, 29.931123], [5.400092, 5.523704, 37.7327], [5.459832, 5.525671, 45.533114], [2.88282, 2.761449, 29.930814], [2.885908, 2.761704, 37.7327], [2.820054, 2.762574, 45.528602], [-0.060715, 0.00224, 24.103204], [0.0, 0.0, 31.877751], [0.00352, -0.004113, 39.668397], [2.690465, 2.763641, 24.098489], [2.762, 2.762, 31.877751], [2.771239, 2.757846, 39.694967], [2.774324, 2.758857, 0.067065], [-0.056026, 0.001349, 27.982297], [0.0, 0.0, 35.78105], [0.016583, -0.008484, 43.553611], [2.714529, 2.76434, 27.986986], [2.762, 2.762, 35.78105], [2.770849, 2.753487, 43.613049], [2.72546, 5.52469, 26.036781], [2.764419, 5.523683, 33.829401], [2.769335, 5.519057, 41.629118], [5.481883, 2.763186, 26.008201], [5.521581, 2.761683, 33.829401], [5.529749, 2.7569, 41.628989], [2.744096, 0.00138, 22.242711], [2.743577, 0.002183, 29.932719], [2.759581, 0.000317, 37.7327], [2.76918, -0.004711, 45.5103], [-0.013591, 2.763738, 29.926295], [0.002419, 2.762317, 37.7327], [0.003928, 2.757824, 45.510613]]}}, "run_times": ["r²SCAN relaxation of a strained layer in the DFT code, 2 runs (20 atoms): 23 to 26 s each on 16 vCPUs (AMD EPYC).", "r²SCAN bands and permittivity of a strained layer in the DFT code (20 atoms): 101 s on 16 vCPUs (Intel Xeon).", "r²SCAN, HSE06, dielectric-dependent hybrid and spin–orbit levels of a strained layer in the DFT code, 2 runs (20 atoms): 81 to 190 s each on 16 vCPUs (AMD EPYC, Intel Xeon).", "r²SCAN relaxation of a strained layer in the DFT code, 2 runs (20 atoms): 23 to 38 s each on 16 vCPUs (AMD EPYC).", "r²SCAN bands and permittivity of a strained layer in the DFT code (20 atoms): 263 s on 16 vCPUs (AMD EPYC).", "r²SCAN relaxation of the superlattice (120 atoms): 317 s on 16 vCPUs (AMD EPYC)."]}